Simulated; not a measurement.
{"formula": "Bi2S6O21", "space_group": "P-1", "property": "vacancy", "of": {"defect": "O vacancy", "site": ["O", "2i", 0.2256, 0.703, 0.0254], "charge": 0}, "method": {"name": "r²SCAN supercell, relaxed in a fixed cell", "program": "dft", "known_error": "In 25 pure metals the vacancy's energy was 0.3 eV from the measured one on average and up to 1.1 eV off, and O's in twelve oxides 0.8 eV and up to 1.9; no alloy or metallic compound was checked, and of magnetic compounds only two oxides, whose O vacancies were 0.3 and 0.9 eV too high."}, "notes": ["It is in a supercell of 116 atoms that repeats every 11.8 Å.", "In the compound the chemical potential of O is at most its element's, and wherever it is lower, the vacancy costs less by as much.", "Only the neutral defect was calculated, though in a crystal with a gap a charged one may cost less.", "An element's sites are numbered in the order in which the structure lists them.", "The values leave out spin–orbit coupling.", "The remaining notes are on the crystal's structure and ground state.", "With spin–orbit coupling a gap in r²SCAN is usually too narrow, so it needn't be nearer the real one than the gap without."], "caution": "The crystal's structure or ground state is in some doubt; see the notes after the results.", "values": {"formation_energy_with_its_atom_put_in_its_element_eV": 1.89, "the_same_with_no_atom_moved_eV": 2.13, "element_as": "O₂ molecules", "change_of_net_moment_muB": 0.0}, "structure": {"cell": {"a": 6.623, "b": 10.239, "c": 11.66, "alpha": 90.78, "beta": 96.42, "gamma": 94.46}, "sites": [["Bi", "2i", 0.0821, 0.0927, 0.2639], ["Bi", "2i", 0.3326, 0.4138, 0.7196], ["S", "2i", 0.0812, 0.8112, 0.4512], ["S", "2i", 0.1413, 0.445, 0.2375], ["S", "2i", 0.172, 0.1672, 0.9297], ["S", "2i", 0.2023, 0.6686, 0.9063], ["S", "2i", 0.4268, 0.0694, 0.7733], ["S", "2i", 0.4586, 0.7022, 0.5398], ["O", "2i", 0.0028, 0.9106, 0.1304], ["O", "2i", 0.0054, 0.5087, 0.6904], ["O", "2i", 0.0236, 0.422, 0.1108], ["O", "2i", 0.0314, 0.8035, 0.569], ["O", "2i", 0.0747, 0.2476, 0.6344], ["O", "2i", 0.16, 0.9409, 0.42], ["O", "2i", 0.1761, 0.7761, 0.8259], ["O", "2i", 0.1834, 0.1666, 0.0529], ["O", "2i", 0.206, 0.2969, 0.8826], ["O", "2i", 0.2148, 0.3203, 0.2734], ["O", "2i", 0.2256, 0.703, 0.0254], ["O", "2i", 0.2433, 0.0081, 0.707], ["O", "2i", 0.2609, 0.7162, 0.442], ["O", "2i", 0.306, 0.5423, 0.2217], ["O", "2i", 0.3455, 0.5789, 0.8708], ["O", "2i", 0.3702, 0.0881, 0.9049], ["O", "2i", 0.3736, 0.6258, 0.6294], ["O", "2i", 0.4087, 0.0141, 0.2096], ["O", "2i", 0.4178, 0.3733, 0.5282], ["O", "2i", 0.4577, 0.1683, 0.426], ["O", "2i", 0.4846, 0.1992, 0.7338]], "relaxed_in": "r²SCAN", "starting_structure": "a calculated one from the Materials Project"}, "ground_state": {"method": "r²SCAN", "program": "dft", "energy_above_hull_meV_per_atom": 0, "magnetic_order": "none"}, "notes_on_the_results": {"notes": ["Of the sites that DFT relaxed, the cheapest is O11.", "Relaxing moves the nearest atom, S, by 0.15 Å inwards.", "The crystal's gap in r²SCAN is 4.92 eV, and the vacancy leaves 2.0 empty states in it, about 4.6 eV above the valence band. Its filled levels lie up to about 0.1 eV above the valence band, so any electrons that it frees lie there or lower.", "A learned potential (PET-OMat) gave DFT its first guesses, and found no other low minimum by pushing the atoms around this vacancy. Also relaxed: O20, 0.19 eV higher (its largest move is Bi's 0.19 Å); O8, 0.30 eV higher (its largest move is Bi's 0.23 Å); O7, 0.34 eV higher (its largest move is O's 0.45 Å and its shortest new contact is Bi–O at 2.54 Å); O18, 0.37 eV higher; O15, 0.38 eV higher; O17, 0.38 eV higher; O13, 0.42 eV higher; O19 from a pushed guess, 0.42 eV higher; O10, 0.43 eV higher; O12, 0.47 eV higher; O21, 0.47 eV higher; O1, 0.47 eV higher; and 10 more.", "The remaining notes are on the crystal's structure and ground state.", "The ground state's band edges weren't searched for again with spin–orbit coupling, so its gap with that may be too wide.", "Without spin–orbit coupling, a wide gap in r²SCAN of an oxide of Bi is typically within about 10% of the measured edge of absorption."]}, "run_times": {"this_property": ["The learned potential PET-OMat, relaxations of a supercell with a vacancy (115 atoms, 21 defect positions): 33 min on 16 vCPUs (AMD EPYC).", "r²SCAN relaxation in a fixed cell, 36 runs (8 k-points): from 79 s (115 atoms, 7 steps) to 2.7 min (115 atoms, 14 steps) on 16 vCPUs (AMD EPYC), summing to 71 min.", "r²SCAN single point, 94 runs: from 17 s (58 atoms, 16 k-points) to 2.0 min (115 atoms, 8 k-points, spin-polarised) on 16 vCPUs (AMD EPYC), summing to 1.9 h.", "Together these used 58 vCPU-hours.", "Its runs, timed or not, include those on the perfect crystal, but not any shared ones behind its element's energy."]}}